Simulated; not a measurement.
{"material": "AlN with Ca on 8.33% of the cation sites and Hf on 8.33% of the cation sites, stress-free", "series": ["AlN with 4 X on cation sites and 4 Hf on cation sites, in a cell of 48 formula units, stress-free: the element X changes", "AlN with 4 Ca on cation sites and 4 X on cation sites, in a cell of 48 formula units, stress-free: the element X changes", "AlN with n Ca on cation sites and n Hf on cation sites, in a cell of 48 formula units, stress-free: the number n changes", "Wurtzites with 4 Ca on cation sites and 4 Hf on cation sites, in a cell of 48 formula units, stress-free: the host changes"], "method": "Plane-wave PAW DFT in our DFT code, with static nuclei, in a neutral periodic cell of 48 formula units, Al40Ca4Hf4N48. Structures were searched with the learned potential PET-MAD, which also proposed the steps, and relaxed on r²SCAN+rVV10's forces at the k-point (¼, ¼, ¼). Values in r²SCAN, PBEsol and LDA are each relaxed again in that functional, on its own lattice, and HSE06's are single points on the r²SCAN+rVV10 structures. Energies, gaps and charges are taken on four k-points that include Γ, after a search for lower electronic states, which also tries spin in the main method, and in the others if the gap is narrow. A gap is between the last filled and the first empty level there, a defect's included. The smooth cutoff is centred at 570 eV, or 510 eV in HSE06. The cell's size and c/a are free, and it keeps its hexagonal or cubic shape. The cations are in one fixed quasi-random arrangement. Coordinations are Hoppe's effective ones, with their weighted bond lengths. The layered structure is the wurtzite's own cell, relaxed with each column's mean buckling held at zero, so it needn't be a minimum. Rock salt and zinc blende have a quasi-random arrangement of their own. Two cells' levels are lined up by the mean electrostatic potential at their N atoms. There is no vibrational, surface or interface energy.", "known_errors": ["The checks against measurements give mean differences, for r²SCAN+rVV10 unless another method is named. Our marks were set beforehand. A value's is in brackets, and changes between compositions or stresses have to be within 50% of their size, with 80% going the right way.", "The lattice constant a, against AlScN and GaScN films: 0.8% off on 13 values (mark 1%); the changes are 31% off; 9 of 9 go the right way. This met our marks.", "The ratio c/a, against AlScN, AlBN, GaScN and ZnMgO films: 0.9% off on 20 values (mark 1.5%); the changes are 33% off; 12 of 12 go the right way. This met our marks.", "The HSE06 gap, against AlScN, AlBN, AlYN and ZnMgO films: 12% off on 13 values (mark 10%); the changes are 39% off; 7 of 8 go the right way. This missed our marks.", "The dopant's share past which rock salt is lower than wurtzite, against where it first appears in films: 33% off on 4 values (mark 25%). This missed our marks. It's 49% against 35 to 40% in AlScN, 37% against 58% in ZnMgO, and 19% against 30% in AlCrN.", "Other dopants weren't checked, nor the effects of vacancies or strain.", "VASP's r²SCAN+rVV10 differs by 1% on 7 energies (of 339 meV per formula unit on average).", "In undoped crystals, on 33 energies (of 350 meV per formula unit on average), the differences from the RPA are 3% for r²SCAN+rVV10, 5% for r²SCAN, 9% for PBEsol, 6% for LDA and 4% for HSE06.", "A doped cell's stress-free phases are searched twice, the second time harder. So a lower form may remain.", "Another quasi-random arrangement of the dopants changed 36 energies between phases by 5% on average, and 27 meV per formula unit at most."], "energy_over_the_wurtzite_phase_meV_per_formula_unit": {"layered hexagonal (held flat)": {"r²SCAN+rVV10": 190.8, "r²SCAN": 200.9, "PBEsol": 150.2, "LDA": 145.7, "HSE06": 188.7, "methods_agree_on_the_sign": "yes"}, "rock salt": {"r²SCAN+rVV10": 272.4, "r²SCAN": 315.9, "PBEsol": 181.6, "LDA": 167.1, "HSE06": 274.0, "methods_agree_on_the_sign": "yes"}, "zinc blende": {"r²SCAN+rVV10": 61.7, "r²SCAN": 61.6, "PBEsol": 57.7, "LDA": 59.1, "HSE06": 65.9, "methods_agree_on_the_sign": "yes"}}, "lowest_of_these": {"r²SCAN+rVV10": "wurtzite", "r²SCAN": "wurtzite", "PBEsol": "wurtzite", "LDA": "wurtzite", "HSE06": "wurtzite"}, "changes": {"from": "AlN, stress-free", "the layered hexagonal (held flat) phase's energy over the wurtzite phase's, in meV per formula unit": {"r²SCAN+rVV10": -26.6, "r²SCAN": -26.5, "PBEsol": -34.5, "LDA": -35.5, "HSE06": -27.2, "methods_agree_on_the_sign": "yes"}, "the rock salt phase's energy over the wurtzite phase's, in meV per formula unit": {"r²SCAN+rVV10": -28.5, "r²SCAN": -26.3, "PBEsol": -27.1, "LDA": -26.9, "HSE06": -16.4, "methods_agree_on_the_sign": "yes"}, "the zinc blende phase's energy over the wurtzite phase's, in meV per formula unit": {"r²SCAN+rVV10": 13.8, "r²SCAN": 13.3, "PBEsol": 13.2, "LDA": 14.0, "HSE06": 13.6, "methods_agree_on_the_sign": "yes"}, "the wurtzite phase's gap, in eV": {"r²SCAN+rVV10": -2.0, "r²SCAN": -1.99, "PBEsol": -1.63, "LDA": -1.96, "HSE06": -1.92, "methods_agree_on_the_sign": "yes"}, "the wurtzite phase's last filled and first empty levels, in eV": {"HSE06": [0.72, -1.2]}}, "phases": {"wurtzite": {"search": "PET-MAD relaxed 51 starts, of which 51 kept this phase, and r²SCAN+rVV10 refined 2.", "r²SCAN+rVV10": {"a_A": 3.203, "c_A": 5.043, "c_over_a": 1.575, "mean_u": 0.3866, "least_and_most_buckling_of_a_column_A": [0.25, 0.67], "volume_per_cation_site_A3": 22.4, "by_element": {"Al": {"coordination": 3.9, "bond_A": 1.901, "bader_charge_e": 2.49}, "Ca": {"coordination": 4.0, "bond_A": 2.249, "bader_charge_e": 1.43}, "Hf": {"coordination": 4.1, "bond_A": 2.051, "bader_charge_e": 2.33}, "N": {"coordination": 3.7, "bond_A": 1.917, "bader_charge_e": -2.39}}}, "r²SCAN": {"a_A": 3.207, "c_A": 5.053}, "PBEsol": {"a_A": 3.21, "c_A": 5.045}, "LDA": {"a_A": 3.185, "c_A": 5.001}, "gap_eV": {"r²SCAN+rVV10": 2.89, "r²SCAN": 2.91, "PBEsol": 2.48, "LDA": 2.46, "HSE06": 3.71}}, "layered hexagonal (held flat)": {"r²SCAN+rVV10": {"a_A": 3.379, "c_A": 4.289, "c_over_a": 1.269, "mean_u": 0.5, "least_and_most_buckling_of_a_column_A": [0.0, 0.0], "volume_per_cation_site_A3": 21.21, "by_element": {"Al": {"coordination": 4.4, "bond_A": 1.96, "bader_charge_e": 2.51}, "Ca": {"coordination": 4.9, "bond_A": 2.221, "bader_charge_e": 1.39}, "Hf": {"coordination": 4.8, "bond_A": 2.085, "bader_charge_e": 2.36}, "N": {"coordination": 4.3, "bond_A": 1.98, "bader_charge_e": -2.41}}}, "r²SCAN": {"a_A": 3.383, "c_A": 4.298}, "PBEsol": {"a_A": 3.39, "c_A": 4.282}, "LDA": {"a_A": 3.364, "c_A": 4.242}, "gap_eV": {"r²SCAN+rVV10": 2.46, "r²SCAN": 2.48, "PBEsol": 2.05, "LDA": 2.0, "HSE06": 3.23}, "last_filled_and_first_empty_levels'_shifts_from_the_wurtzite_phase_eV": {"HSE06": [0.66, 0.19]}}, "rock salt": {"search": "PET-MAD relaxed 51 starts, of which 51 kept this phase, and r²SCAN+rVV10 refined 2.", "r²SCAN+rVV10": {"a_A": 4.174, "volume_per_cation_site_A3": 18.18, "by_element": {"Al": {"coordination": 5.7, "bond_A": 2.049, "bader_charge_e": 2.53}, "Hf": {"coordination": 5.8, "bond_A": 2.14, "bader_charge_e": 2.4}, "Ca": {"coordination": 5.9, "bond_A": 2.245, "bader_charge_e": 1.38}, "N": {"coordination": 5.6, "bond_A": 2.066, "bader_charge_e": -2.42}}}, "r²SCAN": {"a_A": 4.18}, "PBEsol": {"a_A": 4.179}, "LDA": {"a_A": 4.144}, "gap_eV": {"r²SCAN+rVV10": 2.66, "r²SCAN": 2.7, "PBEsol": 2.14, "LDA": 2.09, "HSE06": 3.4}, "last_filled_and_first_empty_levels'_shifts_from_the_wurtzite_phase_eV": {"HSE06": [0.26, -0.04]}}, "zinc blende": {"search": "PET-MAD relaxed 51 starts, of which 51 kept this phase, and r²SCAN+rVV10 refined 2.", "r²SCAN+rVV10": {"a_A": 4.48, "volume_per_cation_site_A3": 22.48, "by_element": {"Al": {"coordination": 4.0, "bond_A": 1.903, "bader_charge_e": 2.48}, "Hf": {"coordination": 4.0, "bond_A": 2.038, "bader_charge_e": 2.29}, "Ca": {"coordination": 4.0, "bond_A": 2.257, "bader_charge_e": 1.43}, "N": {"coordination": 3.7, "bond_A": 1.918, "bader_charge_e": -2.38}}}, "r²SCAN": {"a_A": 4.486}, "PBEsol": {"a_A": 4.487}, "LDA": {"a_A": 4.451}, "gap_eV": {"r²SCAN+rVV10": 2.37, "r²SCAN": 2.41, "PBEsol": 1.92, "LDA": 1.93, "HSE06": 3.11}, "last_filled_and_first_empty_levels'_shifts_from_the_wurtzite_phase_eV": {"HSE06": [0.08, -0.52]}}}, "r²SCAN+rVV10_structure_of_the_wurtzite_phase": {"cell_A": [[9.609, 0.0, 0.0], [0.0, 11.095, 0.0], [0.0, 0.0, 10.087]], "fractional_positions": {"Al": "0.0009 0.9992 0.9989; 0.1638 0.2466 0.9962; 0.0006 0.1620 0.2491; 0.1600 0.4062 0.2500; 0.9967 0.9986 0.5018; 0.1595 0.2508 0.5008; 0.9971 0.1655 0.7488; 0.1612 0.4087 0.7497; 0.0071 0.5027 0.9940; 0.1576 0.7555 0.0032; 0.0012 0.6718 0.2557; 0.1587 0.9248 0.2507; 0.9948 0.5012 0.5090; 0.1550 0.7574 0.5032; 0.9980 0.6686 0.7494; 0.1590 0.9192 0.7546; 0.3297 0.9974 0.9964; 0.5005 0.2533 0.0042; 0.3306 0.1729 0.2448; 0.5044 0.4034 0.2487; 0.5033 0.2454 0.4959; 0.3317 0.1573 0.7531; 0.3287 0.4911 0.0152; 0.4987 0.7513 0.9995; 0.5055 0.9286 0.2567; 0.5089 0.7557 0.5069; 0.4975 0.9157 0.7516; 0.8322 0.2519 0.9909; 0.6683 0.1596 0.2556; 0.6722 0.9968 0.5049; 0.8343 0.2461 0.5042; 0.6654 0.1655 0.7433; 0.8381 0.4185 0.7537; 0.6646 0.5006 0.9962; 0.8434 0.7510 0.9943; 0.8374 0.9237 0.2565; 0.6766 0.5008 0.5100; 0.8378 0.7527 0.5077; 0.6758 0.6720 0.7507; 0.8411 0.9150 0.7491", "Ca": "0.3321 0.0095 0.4950; 0.5039 0.4027 0.7507; 0.3298 0.6678 0.7590; 0.6677 0.0040 0.9862", "Hf": "0.3271 0.6722 0.2304; 0.3294 0.4913 0.4814; 0.8401 0.4129 0.2443; 0.6718 0.6743 0.2477", "N": "0.9973 0.0038 0.1886; 0.1590 0.2480 0.1848; 0.9975 0.1648 0.4396; 0.1391 0.4114 0.4348; 0.9985 0.0050 0.6900; 0.1629 0.2444 0.6924; 0.9970 0.1663 0.9390; 0.1678 0.4137 0.9428; 0.0137 0.5090 0.1856; 0.1498 0.7620 0.1917; 0.9958 0.6622 0.4428; 0.1408 0.9093 0.4314; 0.0014 0.4993 0.6974; 0.1414 0.7633 0.6863; 0.0044 0.6639 0.9399; 0.1635 0.9170 0.9475; 0.3319 0.0034 0.1981; 0.5061 0.2423 0.1929; 0.3287 0.2065 0.4251; 0.5241 0.4128 0.4411; 0.3264 0.9938 0.7164; 0.4947 0.2149 0.6746; 0.3338 0.1685 0.9464; 0.4951 0.4214 0.9749; 0.3312 0.4829 0.2147; 0.5032 0.7673 0.1889; 0.3329 0.6788 0.4434; 0.5238 0.9078 0.4384; 0.3096 0.4838 0.6724; 0.5244 0.7578 0.6883; 0.3273 0.6604 0.9968; 0.4755 0.9016 0.9362; 0.6724 0.9999 0.2098; 0.8333 0.2387 0.1854; 0.6722 0.1647 0.4439; 0.8352 0.4145 0.4468; 0.6728 0.9980 0.7006; 0.8344 0.2534 0.6915; 0.6632 0.2002 0.9253; 0.8380 0.4216 0.9504; 0.6610 0.4974 0.1893; 0.8472 0.7581 0.1883; 0.6732 0.6643 0.4478; 0.8354 0.9145 0.4466; 0.6917 0.5122 0.6929; 0.8373 0.7510 0.6936; 0.6689 0.6683 0.9504; 0.8602 0.9043 0.9322"}}, "run_times": ["one phase's search with PET-MAD, and its r²SCAN+rVV10 relaxations in our DFT code, 6 runs (96 atoms): 80 to 741 s each on 8 vCPUs (AMD EPYC, Intel Xeon).", "one route's r²SCAN+rVV10 relaxations and elastic bands in our DFT code, with starts and steps from PET-MAD (96 atoms): 1,278 s on 8 vCPUs (Intel Xeon).", "r²SCAN+rVV10 single points in our DFT code, with a search for lower electronic states and Bader charges (96 atoms): 251 s on 16 vCPUs (AMD EPYC).", "the phases, bands and saddle relaxed again in r²SCAN, in our DFT code, with steps from PET-MAD (96 atoms): 640 s on 8 vCPUs (Intel Xeon).", "r²SCAN single points in our DFT code, with a search for lower electronic states (96 atoms): 187 s on 16 vCPUs (Intel Xeon).", "the phases, bands and saddle relaxed again in PBEsol, in our DFT code, with steps from PET-MAD (96 atoms): 521 s on 8 vCPUs (Intel Xeon).", "PBEsol single points in our DFT code, with a search for lower electronic states (96 atoms): 32 s on 16 vCPUs (AMD EPYC).", "the phases, bands and saddle relaxed again in LDA, in our DFT code, with steps from PET-MAD (96 atoms): 666 s on 8 vCPUs (Intel Xeon).", "LDA single points in our DFT code, with a search for lower electronic states (96 atoms): 56 s on 16 vCPUs (AMD EPYC).", "HSE06 single points in our DFT code, with a search for lower electronic states (96 atoms): 1,075 s on 16 vCPUs (AMD EPYC)."]}